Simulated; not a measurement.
{"film": "Mo", "face": "Mo(321)", "precursor": "MoOCl4", "co_reactants": ["CH3OH"], "about": "A calculated cycle of thermal atomic layer deposition (ALD), in growth on one face of the film itself, so it says nothing of nucleation on another material. Its values are calculated, and use a measurement only where they say so. The precursor and the process may never have been tried, and volatility wasn't calculated. * marks an adsorbed species, (g) a gas and (s) a solid. Formulas show which atoms are joined, and no multiple bonds.", "caveat": "In rev-vdW-DF2's tests of this slab with Cl, CO and an adatom, a finer k-mesh than the energies' moved an energy of adsorption by up to 0.02 eV (0.9%), a wider cell (where the site was the same) by 0.010 eV (0.5%), and more held layers by 0.007 eV (0.4%), where the percentages are of those energies' mean size.", "series": ["Thermal ALD on Mo(321) with CH3OH, in which the metal's precursor changes", "Thermal ALD on Mo(321) from MoOCl4, in which the co-reactant changes", "Thermal ALD from MoOCl4 and CH3OH, in which the film or its face changes"], "conditions": "MoOCl4 at 10 Pa for 2 s, then CH3OH at 100 Pa for 10 s, each followed by 5 s in vacuum.", "method": {"slab": "The slab was cut from the crystal at rev-vdW-DF2's lattice (a = 3.149 Å), and is 8.2 Å thick, with its lowest 45% of atoms held. It has narrow (110) terraces, between close-packed steps.", "dft": "Plane-wave PAW DFT in our DFT code. Each adsorbed fragment and each step was calculated alone on a slab about 11 to 14 Å wide. Learned potentials proposed poses and paths, and rev-vdW-DF2 gave the structures and the adsorbates' harmonic vibrations. r²SCAN+rVV10, optB88-vdW and RPBE are single points on those. optB88-vdW is close kin to rev-vdW-DF2, so their agreement shows little. RPBE has no dispersion, and can leave a molecule unbound on those structures, which acts as a false barrier to its landing, so its kinetics means little for bulky precursors.", "network": "The steps were listed by rule: the loss of each ligand, the scissions of small fragments, chosen transfers of H and of ligands, and the ways to volatile products. A step outside that list may be faster. A metal complex or silane that any of our cycles doses is taken only in the pose in which it lands, even where a step makes it on the face. Some have a form that is lower by 0.2 to about 2 eV, so such a step can be far too slow. No step here joins C* to C2*, which can matter. ", "rates": "Harmonic transition-state theory, on the adsorbates' own modes less a saddle's lowest, with those under 50 cm⁻¹ raised to that, and ideal gases with their full entropy. There's no tunnelling, and equivalent paths count once. Diffusion and a molecule's landing in its adsorbed state are assumed to have no barrier. An atom joins or leaves a solid, with no barrier, as a bare adatom. On a flat face a lone one usually lies well above the solid, so the last ligand may leave more easily at a real step or island. A metal atom can also do so with one of the face's O, as at a kink, and in a further run with one halogen. Either can give etching, which may or may not be real. Where DFT's layers of a compound film's own elements, or of Al or Zn, gather into islands, atoms also pass straight between those and the solids, which can speed etching as well as growth, though a step's values are a lone adatom's. Other atoms first have to leave theirs.", "simulation": "Our own mean-field rate equations, with 15 sites a nm² and nothing fitted to measurements, ran from the clean face for up to 100 cycles. Residues can go on building up for thousands, so even a growth that isn't marked as still changing may later fall, or stop. By-products never return, one with a metal, Si or B but no C or H leaves no faster than its vapour pressure in that functional allows (where it isn't also a reactant, and the calculated solids and 100 Pa of O2 can make it up; RPBE's is often many powers of ten above the others', and can give false etching), and the face keeps its structure. In a cycle, residues stay on top and block the face, and a solid that their chemical potentials favour is only noted. The precursor was also run by itself, on the steps that all its cycles on this face share, and once more with its metal's carbides, nitrides, oxides and phosphides free to grow and one atomic layer of the film within reach. Any carbon of its own can also become graphite, with no barrier, in a third such run, and in no other. In those three its own O, and its N except on a nitride, are crowded as its other fragments are. No other solid has a surface of its own, so the model can miss the growth of an oxide that ends a real window. The cycles ended sooner only where they repeated exactly, or were very slow to integrate. Any others are marked as still changing if their deposit varied by over 5% plus 0.005 atoms a nm² in the last 30, unless they swing. A swing's mean can depend on the time steps. Bare foreign adatoms that are under 1e-20 a site name no solid, unless the face also holds islands of them, or bare carbon chains.", "crowding": "A fragment's binding weakens as in DFT's layers of it, or of one with the same two or more atoms other than H, and steeply beyond the densest, which a small cell can make too sharp for a large ligand. Any other, and NH3, is raised by the layer's spreading pressure times its van der Waals footprint, and if it's volatile by at most its binding. Any attraction in DFT's layers is left out, unless single atoms gather into islands. A gas with a calculated vapour pressure counts as volatile above 1e-4 Pa, a sharp switch that can itself start or stop the growth. Only this cycle's own layers lend their curves, so another cycle on this face may crowd the same fragment differently. A molecule that may lie on top of the layer takes almost no room, so one that evaporates slowly can pile up past a layer. A metal complex's saddle is raised as its reactants are, and any other by the mean of its two sides. There are no hydrogen bonds between unlike species, so NH3 and H2O are hindered too much. In 5678 of our rev-vdW-DF2 calculations of a fragment or a saddle in a layer of another, made after this rule was chosen, the mean rise was 0.52 eV, and 0.80 eV by this rule, whose mean error was 0.50 eV (77% of the rises' mean size). 40% of those layers were of O, CO, Cl or F, and 75% on pure metals. A full layer can jam, since a step's products need their whole size in it, which can give a false lack of growth. Growth can be very sensitive to those sizes: making one residue 7% smaller cut one cycle's a hundredfold, and giving fragments that differ only in H their own sizes, in place of one, moved some onsets by over 200 K, in several functionals alike. The model also assumes that H crowds only H, that bare metal atoms crowd only each other, that a co-reactant's own O, N, halogen, Si, B, Al or Zn species crowd only each other (but for O beside a halide or oxide precursor), and that all the rest crowd each other. In DFT's layers those groups do crowd each other. The assumption stands in for a real layer's defects and for reactions on top of it, so the groups' amounts can add up to more than a real face holds. One further run has a single group."}, "checks_against_measurements": ["This model missed our pass mark against published processes (70% of each outcome right, and temperatures within 50 K, better than guessing their median and 75% in order). So did an earlier version, whose cases guided its changes. It ran at its own doses, on flat faces, and is fitted to no case, but wasn't built blind to any. Growth counted, self-limited or not, at any temperature that the paper tried, unless one foreign solid stayed favoured. The figures are rev-vdW-DF2's. Its new cases are too few for a pass. Of 6 processes that grew the metal, it grew it in 3, but all of those are just old cases with one more dose. In 6 that grew an oxide or a nitride, it grew no metal, but nothing else either. For 7 precursors, its temperatures of decomposition were a mean 219 K from the published ones (42% of the absolute temperature; +162 K with its sign), or 120 K (23%; +40 K) if their carbon can become graphite, against 85 K for guessing their median. Many of the published ones are only upper bounds, and one is disputed. On the old cases, which are no test of the changes, it grew the metal in 19 of the 24 that did (RPBE in 4, and rev-vdW-DF2 in 2 if every adsorbate crowds every other), and wrongly in 3 of the 11 that didn't. It was off by 78 K (16%; +58 K) in 18 lowest reported temperatures of growth, against 47 K for guessing, and by 267 K (50%; +255 K) in 8 of decomposition, or 126 K (24%; +37 K) with graphite, against 86 K. Temperatures outside 50 to 650 °C count as those ends, and without graphite 9 of the 15 precursors didn't decompose below 650 °C. Most of the processes that grew the metal burn the ligands of Ru, Rh or Ir, and none confirms the model's growth from a chloride, or of a silicide or an aluminide.", "Against the tabulated enthalpies of 26 whole reactions of 12 precursors (halides, carbonyls and RuO₄), for each molecule of precursor, the mean absolute error was 1.57 eV (47% of the mean size) in rev-vdW-DF2, 1.59 (47%) in r²SCAN+rVV10, 1.94 (57%) in optB88-vdW and 1.76 (52%) in RPBE. Every one was too far uphill in every method, so the methods' spread doesn't show this error. VASP repeated three of them in all but RPBE, and was a further 0.05 to 0.36 eV uphill (2% to 13% of the error). In rev-vdW-DF2, 93 differences between them of over 0.3 eV (5.1 on average) were 15% off, and 95% had the right sign. So rev-vdW-DF2 missed our pass mark (0.5 eV and 15%). For 3 that burn two precursors' ligands, the mean absolute error was 5.53 eV (8.9% of the mean size) in rev-vdW-DF2, 4.46 (7.1%) in r²SCAN+rVV10, 5.67 (9.1%) in optB88-vdW and 4.88 (7.8%) in RPBE. So rev-vdW-DF2 missed our pass mark (the same).", "Against 15 barriers of small molecules on Ru, Rh, Ir and NiAl, derived from measurements (three are those of functionals that match molecular beams, one of them RPBE), the mean absolute error was 0.41 eV (46% of the mean size) in rev-vdW-DF2, 0.50 (55%) in r²SCAN+rVV10, 0.35 (39%) in optB88-vdW and 0.16 (18%) in RPBE. On average rev-vdW-DF2 put the 7 from the gas 0.56 eV (77%) too low, the 5 splittings on the surface 0.29 eV (31%) too low and the 3 recombinations 0.28 eV (22%) too high. In rev-vdW-DF2, 29 differences between them of over 0.2 eV (0.87 on average) were 58% off, and 86% had the right sign. So rev-vdW-DF2 missed our pass mark (0.2 eV and 25%, with differences under 50% off and 85% right in sign). RPBE met it. Trends between faces are barely tested. No measured case had a halogen, a precursor or a large ligand, or was on Mo or a silicide.", "Against 9 binding energies of H, O and small molecules on Ru, Rh and Ir, derived from measurements, the mean absolute error was 0.33 eV (29% of the mean size) in rev-vdW-DF2, 0.49 (43%) in r²SCAN+rVV10, 0.33 (29%) in optB88-vdW and 0.29 (25%) in RPBE. In rev-vdW-DF2, all of them were too strong. RPBE's error is mostly that of NH₃ and two alkanes, which it binds too weakly or not at all. In rev-vdW-DF2, 7 differences between them of over 0.2 eV (0.61 on average) were 25% off, and 100% had the right sign. So rev-vdW-DF2 missed our pass mark (0.2 eV and 25%, with differences under 50% off and 85% right in sign). Trends between faces are barely tested. No measured case had a halogen, a precursor or a large ligand, or was on Mo or a compound."], "this_network": {"fragments": 56, "steps": {"with a saddle": 94, "with no saddle on their lowest proposed path": 9, "with an estimated top": 5, "dropped, since a fragment of theirs falls apart by itself": 2, "left out for want of a value": 1}, "layers": 11, "left_out": ["CH3OH* + Cl* → CH3O* + HCl*"]}, "how_steps_are_given": "Each functional's list is the reaction energy and the barrier (electronic, in eV), and log10 of the rate constant per second at 200, 300 and 400 °C. All are for the bare face, and count from reactants that lie apart, so crowding changes them. A rate is the constant times each reactant's coverage, and a landing's is for one site at its dose's pressure. The bonds and the prefactor are rev-vdW-DF2's, and the prefactor goes with the electronic barrier at 300 °C. The lists of fastest steps rank only scissions, chosen transfers and desorption, and not additions or most other reverse steps, which may be faster.", "cycle": {"simulation": "rev-vdW-DF2's at 400 °C", "outcome": "no growth of Mo, with solid MoO2 favoured", "route": "A closed route for one unit of film, which doesn't run at any useful rate. It's pieced together from the commonest steps in any of that simulation's cycles, with a preference for taking up a co-reactant and for ordinary by-products.", "net": {"reaction": "MoOCl4(g) + 3 CH3OH(g) → Mo(s) + 3 HCHO(g) + 4 HCl(g) + H2O(g)", "electronic energy, and free energy at 200, 300 and 400 °C with each gas at 1 bar, in eV": {"rev-vdW-DF2": [4.29, 1.07, 0.53, -0.01], "r²SCAN+rVV10": [4.68, 1.46, 0.93, 0.38], "optB88-vdW": [4.49, 1.28, 0.74, 0.2], "RPBE": [3.92, 0.71, 0.17, -0.37]}, "agreement": "The functionals agree on the sign at 300 °C, where they differ by up to 0.76 eV, or 128% of its mean size.", "by_other_methods": {"about": "Enthalpy at 298 K, partly from measurement. The gases and the solid's free atoms are in each method, in Gaussians, with rev-vdW-DF2's vibrations. The atoms condense by their elements' measured enthalpies of sublimation (CRC Handbook, 2000), and a compound forms from its elements in rev-vdW-DF2. It has no spin–orbit coupling, whose lowering of a heavy atom would put deposition further downhill. No rate or simulation uses it. Against the tabulated enthalpies of 12 reductions of gaseous halides and oxides by H₂, the mean absolute error was 0.46 eV (20% of the mean size) in ωB97M-V, 0.55 (23%) in ωB97M(2) and 0.35 (15%) in CCSD(T). So ωB97M-V missed our pass mark (0.5 eV and 15%). On the 26 reactions by which the slabs' methods were checked, the mean absolute error was 0.72 eV (21% of the mean size) in ωB97M-V, 0.85 (25%) in ωB97M(2) and 0.32 (9.4%) in CCSD(T). On the 3 that burn ligands, the mean absolute error was 1.68 eV (2.7% of the mean size) in ωB97M-V, 1.68 (2.7%) in ωB97M(2) and 0.32 (2.1%) in CCSD(T) (on the 1 that gave a value). No scored case had Rh or Ir.", "enthalpy_at_25_°C_eV": {"CCSD(T)": 1.99, "ωB97M-V": 1.74, "ωB97M(2)": 2.54}}}, "doses": [{"dose": "MoOCl4", "sum": "MoOCl4(g) + 4 H* → Mo(s) + 4 HCl(g) + O*", "steps": [{"step": "MoOCl4(g) → MoOCl4*", "rev-vdW-DF2": [-6.87, 0.0, 3.7, 3.7, 3.6], "r²SCAN+rVV10": [-7.59, 0.0, 3.7, 3.7, 3.6], "optB88-vdW": [-6.79, 0.0, 3.7, 3.7, 3.6], "RPBE": [-4.65, 0.0, 3.7, 3.7, 3.6]}, {"step": "MoOCl4* → MoOCl3* + Cl*, with no saddle by assumption", "note": "Many starts of MoOCl4* fell apart as they relaxed on the learned potential PET-MAD, so the simulation lets it split and rejoin with no saddle, beside any path that has one. DFT didn't test that.", "reaction_energy_eV": {"rev-vdW-DF2": -1.63, "r²SCAN+rVV10": -1.78, "optB88-vdW": -1.64, "RPBE": -1.75}}, {"step": "MoOCl3* → MoOCl* + 2 Cl*, with no saddle by assumption", "note": "Many starts of MoOCl3* fell apart as they relaxed on the learned potential PET-MAD, so the simulation lets it split and rejoin with no saddle, beside any path that has one. DFT didn't test that.", "reaction_energy_eV": {"rev-vdW-DF2": -1.45, "r²SCAN+rVV10": -1.51, "optB88-vdW": -1.47, "RPBE": -1.83}}, {"step": "MoOCl* → MoO* + Cl*", "rev-vdW-DF2": [-0.42, 0.11, 11.3, 11.5, 11.7], "r²SCAN+rVV10": [-0.52, 0.06, 11.9, 12.0, 12.0], "optB88-vdW": [-0.42, 0.13, 11.1, 11.4, 11.5], "RPBE": [-0.53, 0.13, 11.1, 11.3, 11.5], "bonds_at_the_saddle": "Mo–Cl 2.94 Å", "log10_prefactor": 12.5}, {"step": "MoO* → Mo(s) + O*, as at a kink, with no saddle by assumption", "reaction_energy_eV": {"rev-vdW-DF2": -0.34, "r²SCAN+rVV10": -0.37, "optB88-vdW": -0.3, "RPBE": -0.28}}, {"step": "H* + O* → OH*", "times": "4", "rev-vdW-DF2": [0.78, 1.6, -3.4, -0.5, 1.6], "r²SCAN+rVV10": [0.85, 1.74, -5.0, -1.8, 0.5], "optB88-vdW": [0.78, 1.66, -4.1, -1.1, 1.1], "RPBE": [0.66, 1.68, -4.3, -1.2, 1.0], "bonds_at_the_saddle": "O–H 1.29 Å", "log10_prefactor": 13.6}, {"step": "Cl* + OH* → HCl* + O*", "times": "4", "note": "Its lowest proposed path had no saddle. Any further barrier is the height of a pose on that path over the lowest one.", "rev-vdW-DF2": [1.99, 1.99, -6.7, -3.0, -0.5], "r²SCAN+rVV10": [2.15, 2.15, -8.3, -4.4, -1.6], "optB88-vdW": [2.03, 2.03, -7.1, -3.4, -0.8], "RPBE": [2.13, 2.13, -8.1, -4.2, -1.4], "log10_prefactor": 14.5}, {"step": "HCl* → HCl(g)", "times": "4", "rev-vdW-DF2": [0.41, 0.41, 10.5, 11.2, 11.6], "r²SCAN+rVV10": [0.52, 0.52, 9.4, 10.2, 10.8], "optB88-vdW": [0.41, 0.41, 10.5, 11.2, 11.6], "RPBE": [-0.03, 0.0, 13.0, 13.1, 13.1], "log10_prefactor": 14.8}]}, {"dose": "CH3OH", "sum": "3 CH3OH(g) + O* → 3 HCHO(g) + H2O(g) + 4 H*", "steps": [{"step": "CH3OH(g) → CH3OH*", "times": "3", "rev-vdW-DF2": [-1.04, 0.0, 5.2, 5.1, 5.1], "r²SCAN+rVV10": [-1.2, 0.0, 5.2, 5.1, 5.1], "optB88-vdW": [-1.05, 0.0, 5.2, 5.1, 5.1], "RPBE": [-0.45, 0.0, 5.2, 5.1, 5.1]}, {"step": "CH3OH* + O* → CH3O* + OH*", "times": "3", "note": "Its lowest proposed path had no saddle. Any further barrier is the height of a pose on that path over the lowest one.", "rev-vdW-DF2": [-0.95, 0.0, 13.0, 13.1, 13.1], "r²SCAN+rVV10": [-1.02, 0.0, 13.0, 13.1, 13.1], "optB88-vdW": [-1.0, 0.0, 13.0, 13.1, 13.1], "RPBE": [-1.03, 0.1, 11.7, 11.9, 12.0], "log10_prefactor": 13.1}, {"step": "CH3O* → HCHO* + H*", "times": "3", "rev-vdW-DF2": [-0.13, 0.72, 6.2, 7.3, 8.0], "r²SCAN+rVV10": [-0.24, 0.7, 6.4, 7.4, 8.2], "optB88-vdW": [-0.03, 0.8, 5.3, 6.6, 7.4], "RPBE": [0.1, 0.79, 5.4, 6.6, 7.5], "bonds_at_the_saddle": "C–H 1.57 Å", "log10_prefactor": 13.6}, {"step": "HCHO* → HCHO(g)", "times": "3", "rev-vdW-DF2": [2.52, 2.52, -9.2, -4.6, -1.4], "r²SCAN+rVV10": [2.84, 2.84, -12.5, -7.4, -3.8], "optB88-vdW": [2.46, 2.46, -8.5, -4.0, -0.9], "RPBE": [1.75, 1.75, -1.0, 2.2, 4.4], "log10_prefactor": 17.6}, {"step": "2 OH* → H2O* + O*", "note": "Its lowest proposed path had no saddle. Any further barrier is the height of a pose on that path over the lowest one.", "rev-vdW-DF2": [0.94, 0.94, 3.2, 4.7, 5.8], "r²SCAN+rVV10": [1.05, 1.05, 2.0, 3.7, 4.9], "optB88-vdW": [0.99, 0.99, 2.7, 4.3, 5.4], "RPBE": [1.0, 1.23, -0.4, 1.7, 3.2], "log10_prefactor": 13.0}, {"step": "H2O* → H2O(g)", "rev-vdW-DF2": [0.85, 0.85, 6.8, 8.2, 9.1], "r²SCAN+rVV10": [0.98, 0.98, 5.4, 7.1, 8.2], "optB88-vdW": [0.85, 0.85, 6.8, 8.2, 9.2], "RPBE": [0.47, 0.47, 10.8, 11.5, 12.0], "log10_prefactor": 15.7}, {"step": "OH* → H* + O*", "rev-vdW-DF2": [-0.78, 0.82, 5.7, 7.0, 7.9], "r²SCAN+rVV10": [-0.85, 0.89, 4.9, 6.3, 7.3], "optB88-vdW": [-0.78, 0.89, 5.0, 6.4, 7.3], "RPBE": [-0.66, 1.02, 3.6, 5.2, 6.3], "bonds_at_the_saddle": "O–H 1.29 Å", "log10_prefactor": 14.1}]}]}, "competing_reactions": {"fastest_steps_of_each_reactant_and_ligand": {"MoOCl4*": [{"step": "MoOCl4* → MoOCl3* + Cl*", "note": "In DFT further bonds parted beyond its top.", "rev-vdW-DF2": [-1.63, 0.08, 12.0, 12.1, 12.2], "r²SCAN+rVV10": [-1.78, 0.06, 12.2, 12.3, 12.4], "optB88-vdW": [-1.64, 0.08, 12.0, 12.1, 12.2], "RPBE": [-1.75, 0.05, 12.2, 12.3, 12.4], "bonds_at_the_saddle": "Mo–Cl 2.98 Å", "log10_prefactor": 12.8}, {"step": "MoOCl4* → MoCl4* + O*", "note": "Its top isn't a converged saddle, but is held where a learned potential's was. In DFT further bonds parted beyond its top.", "rev-vdW-DF2": [-0.59, 0.28, 9.6, 10.1, 10.5], "r²SCAN+rVV10": [-0.71, 0.32, 9.2, 9.8, 10.2], "optB88-vdW": [-0.64, 0.26, 9.8, 10.2, 10.6], "RPBE": [-0.64, 0.18, 10.7, 11.0, 11.2], "log10_prefactor": 12.6}, {"step": "MoOCl4* → MoOCl4(g)", "rev-vdW-DF2": [6.87, 6.87, -54.7, -42.1, -33.3], "r²SCAN+rVV10": [7.59, 7.59, -62.4, -48.5, -38.7], "optB88-vdW": [6.79, 6.79, -53.9, -41.4, -32.7], "RPBE": [4.65, 4.65, -31.1, -22.6, -16.7], "log10_prefactor": 18.3}], "CH3OH*": [{"step": "CH3OH* + O* → CH3O* + OH*", "values": "as above"}, {"step": "CH3OH* → CH3O* + H*", "rev-vdW-DF2": [-1.73, 0.3, 11.7, 11.9, 12.1], "r²SCAN+rVV10": [-1.87, 0.37, 11.0, 11.3, 11.6], "optB88-vdW": [-1.78, 0.32, 11.5, 11.8, 12.0], "RPBE": [-1.7, 0.43, 10.3, 10.8, 11.2], "bonds_at_the_saddle": "O–H 1.30 Å", "log10_prefactor": 14.6}, {"step": "CH3OH* → CH3* + OH*", "rev-vdW-DF2": [-2.3, 0.79, 6.3, 7.7, 8.6], "r²SCAN+rVV10": [-2.55, 0.77, 6.6, 7.8, 8.8], "optB88-vdW": [-2.31, 0.72, 7.0, 8.2, 9.1], "RPBE": [-2.26, 0.74, 6.8, 8.1, 9.0], "bonds_at_the_saddle": "C–O 2.04 Å", "log10_prefactor": 14.6}, {"step": "CH3OH* → CH3OH(g)", "rev-vdW-DF2": [1.04, 1.04, 5.8, 7.6, 8.8], "r²SCAN+rVV10": [1.2, 1.2, 4.1, 6.2, 7.6], "optB88-vdW": [1.05, 1.05, 5.7, 7.5, 8.7], "RPBE": [0.45, 0.45, 12.0, 12.7, 13.1], "log10_prefactor": 16.7}]}, "the_precursor_alone": {"about": "One dose and purge of the precursor on the clean face at 400 °C, in rev-vdW-DF2's simulation.", "gases_given_off_less_taken_up_per_nm2": {"MoOCl4(g)": -270, "MoOCl3(g)": 250, "Cl2(g)": 130, "MoCl4(g)": 17, "MoO2Cl2(g)": 0.084}, "left_on_each_nm2": {"O*": 19}, "doubt": "For its gases to leave at 400 °C, the model's crowding has to weaken their binding: MoOCl3's by at least 3.7 eV, Cl2's by at least 4.3 eV and MoCl4's by at least 3.4 eV. On a real face they may stay, or react in another way.", "one_of_its_routes": "MoOCl4(g) → MoOCl3(g) + 1/2 Cl2(g)", "steps": [{"step": "MoOCl4(g) → MoOCl4*", "values": "as above"}, {"step": "MoOCl4* → MoOCl3* + Cl*, with no saddle by assumption", "values": "as above"}, {"step": "MoOCl3* → MoOCl3(g)", "rev-vdW-DF2": [6.45, 6.45, -48.6, -36.8, -28.6], "r²SCAN+rVV10": [6.96, 6.96, -54.1, -41.3, -32.4], "optB88-vdW": [6.35, 6.35, -47.6, -36.0, -27.8], "RPBE": [4.37, 4.37, -26.4, -18.5, -13.0], "log10_prefactor": 19.9}, {"step": "2 Cl* → Cl2(g)", "times": "1/2", "note": "No minimum was found for Cl2*, whose pieces stand for it.", "rev-vdW-DF2": [6.57, 6.57, -53.7, -41.7, -33.2], "r²SCAN+rVV10": [7.18, 7.18, -60.2, -47.0, -37.8], "optB88-vdW": [6.62, 6.62, -54.3, -42.1, -33.6], "RPBE": [5.96, 5.96, -47.2, -36.3, -28.6], "log10_prefactor": 16.1}]}, "by_thermodynamics": {"about": "Each reactant's most favourable overall reaction by itself or with the film, whatever its rate, among the calculated solids and this network's gases, by rev-vdW-DF2's free energy at 300 °C.", "MoOCl4": {"reaction": "3/2 Mo(s) + MoOCl4(g) → 2 MoCl2(s) + 1/2 MoO2(s)", "electronic energy, and free energy at 200, 300 and 400 °C with each gas at 1 bar, in eV": {"rev-vdW-DF2": [-2.94, -1.76, -1.53, -1.3], "r²SCAN+rVV10": [-3.42, -2.24, -2.01, -1.78], "optB88-vdW": [-3.24, -2.06, -1.83, -1.6], "RPBE": [-1.34, -0.16, 0.08, 0.31]}, "agreement": "The functionals disagree on the sign at 300 °C, where they differ by up to 2.09 eV, or 153% of its mean size."}, "CH3OH": {"reaction": "5/2 Mo(s) + CH3OH(g) → Mo2C(s) + 1/2 MoO2(s) + 2 H2(g)", "electronic energy, and free energy at 200, 300 and 400 °C with each gas at 1 bar, in eV": {"rev-vdW-DF2": [-1.41, -2.13, -2.19, -2.26], "r²SCAN+rVV10": [-1.32, -2.03, -2.09, -2.16], "optB88-vdW": [-1.53, -2.25, -2.31, -2.38], "RPBE": [-0.63, -1.35, -1.41, -1.48]}, "agreement": "The functionals agree on the sign at 300 °C, where they differ by up to 0.90 eV, or 45% of its mean size."}}, "decomposition_in_the_gas": {"method": "Single points in Gaussian bases in our DFT code, on PBE0-D3(BJ) structures, for the single steps that a search with the learned potential OrbMol-v2 found likeliest. Saddles have transition-state theory's rates, and bonds that break without one a ceiling, from rejoining at every collision. The rates are for 10 Pa of the vapour in 100 Pa of N2, and are forward ones alone, so less is lost where the products rejoin. Surfaces, chains and routes of several steps aren't counted, and can be far faster. Against 5 measured rates of silanes' and aluminium alkyls' eliminations at high pressure, the rates were off by a mean factor of 18.1 in ωB97M-V, 19.8 in PBE0-D3(BJ) and 86.0 in r²SCAN-D4. As free-energy barriers, in ωB97M-V, 8 differences between them of over 0.2 eV (0.68 on average) were 29% off, and 100% had the right sign. So ωB97M-V missed our pass mark (tenfold, with differences under 50% off and 85% right in sign). No transition metal's rate was checked, nor the slowing at low pressure. These rates aren't in the simulation.", "MoOCl4": {"fastest_at_400_°C": "MoOCl4 → MoOCl3 + Cl", "log10 of a ceiling on the calculated channels' forward rate per second at 200, 300 and 400 °C": {"ωB97M-V": [-3.8, -0.9, 1.0], "PBE0-D3(BJ)": [-5.6, -2.3, -0.1], "r²SCAN-D4": [-8.2, -4.3, -1.8], "ωB97M(2)": [-5.7, -2.4, -0.2], "CCSD(T)": [-4.7, -1.6, 0.4]}}, "CH3OH": {"fastest_at_400_°C": "CH3OH → CH3 + OH", "log10 of a ceiling on the calculated channels' forward rate per second at 200, 300 and 400 °C": {"ωB97M-V": [-27.2, -20.1, -15.0], "PBE0-D3(BJ)": [-26.3, -19.3, -14.4], "r²SCAN-D4": [-24.5, -17.9, -13.2], "ωB97M(2)": [-27.5, -20.3, -15.2], "CCSD(T)": [-26.8, -19.7, -14.8]}}}}, "simulated_growth": {"about": "Simulated every 25 °C. Growth is the metal's atoms a nm² in the last cycle, and counts from 0.15. It's unlimited, as in chemical vapour deposition, if it's over 30 or if a dose of the precursor by itself still deposits over a quarter as much after 200 to 1,900 s of it, on the shared steps, which lack any traps or routes that this cycle's add. That deposit may then still be changing, by tenfold or more. What one reactant deposits otherwise is named at about that share, and etching is a net loss of the metal. Such rates assume an endless supply of gas. Self-limited growth needn't be saturated, since the cycle may clear the residues that stop a reactant by itself. A window is where growth is self-limited, the metal's share of the deposit is within 9 at.% of the film's, the precursor doesn't go on depositing with its residues, and no foreign solid is named. One is named only if it's favoured at the end of every dose (in unlimited growth, of the precursor's), among the elements and the incomplete set of compounds, nearly all binary, that were calculated. The face also has to hold over one atom a nm² of each of its foreign elements, even if only in whole ligands, so a solid may be favoured within a window too. Of several, the one that gains most for each of its atoms is named, though another may be more stable. All four functionals put every checked deposition from a halide, a carbonyl or RuO4 too far uphill, by about half of its enthalpy's mean size, so a lack of growth, or etching, may be false even where they agree.", "doubt": "In the model all sites are alike, and each fragment and top has the best place that was found, so on this face every site can act as the step's edge, and the terraces have no paths of their own. Up to 400 °C the film is etched as MoOCl3 in only some functionals (225 to 400 °C in RPBE), so that may be their error. Up to 400 °C the film is etched as MoO2Cl2 in only some functionals (200 °C in RPBE), so that may be their error. Near or below the simulated amounts of O*, DFT's layers rebuild the face or react, so their saturation is unsure, and a real face may go on reacting.", "rev-vdW-DF2": {"outcomes": {"50 to 100 °C": "no growth of Mo, with solid MoCl2 favoured", "125 to 625 °C": "no growth of Mo, with solid MoO2 favoured", "650 °C": "etching"}, "°C": [100, 150, 200, 250, 300, 350, 400], "Mo in a cycle": [0, 0, 0, 0, 0, 0, 0], "Mo from the precursor alone": [0, 0, 0, 0, 0, 0, 0], "at_400_°C_where_the_cycles_give_no_growth": {"left_on_each_nm2": {"O*": 22}}}, "r²SCAN+rVV10": {"outcomes": {"50 to 650 °C": "no growth of Mo, with solid MoO2 favoured"}, "°C": [100, 150, 200, 250, 300, 350, 400], "Mo in a cycle": [0, 0, 0, 0, 0, 0, 0], "Mo from the precursor alone": [0, 0, 0, 0, 0, 0, 0], "at_400_°C_where_the_cycles_give_no_growth": {"left_on_each_nm2": {"O*": 22}}}, "optB88-vdW": {"outcomes": {"50 to 75 °C": "no growth of Mo, with solid MoCl2 favoured", "100 to 575 °C": "no growth of Mo, with solid MoO2 favoured", "600 to 650 °C": "etching"}, "°C": [100, 150, 200, 250, 300, 350, 400], "Mo in a cycle": [0, 0, 0, 0, 0, 0, 0], "Mo from the precursor alone": [0, 0, 0, 0, 0, 0, 0], "at_400_°C_where_the_cycles_give_no_growth": {"left_on_each_nm2": {"O*": 22}}}, "RPBE": {"outcomes": {"50 to 125 °C": "no growth of Mo, with solid MoCl2 favoured", "150 to 175 °C": "no growth of Mo, with solid Mo4O11 favoured", "200 to 650 °C": "etching"}, "°C": [100, 150, 200, 250, 300, 350, 400], "Mo in a cycle": [0, 0, -1.4, -2.5, -3.9, -33000, -32000], "Mo from the precursor alone": [0, 0, 0, 0, 0, -33000, -32000], "at_175_°C_where_the_cycles_give_no_growth": {"left_on_each_nm2": {"O*": 16}}}, "rev-vdW-DF2, if every adsorbate crowds every other": {"50 to 100 °C": "no growth of Mo, with solid MoCl2 favoured", "125 to 625 °C": "no growth of Mo, with solid MoO2 favoured", "650 °C": "etching"}, "rev-vdW-DF2, if a metal atom can join or leave the film with one halogen, as at a kink": {"50 to 100 °C": "no growth of Mo, with solid MoCl2 favoured", "125 to 575 °C": "no growth of Mo, with solid MoO2 favoured", "600 to 650 °C": "etching"}}, "one_simulated_cycle": {"about": "Cycle 100 of rev-vdW-DF2's simulation at 400 °C, on each nm². Only the largest amounts are given.", "doses": [{"dose": "MoOCl4", "gases_given_off_less_taken_up": {}, "left_after_its_purge": {"O*": 22}}, {"dose": "CH3OH", "gases_given_off_less_taken_up": {}, "left_after_its_purge": {"O*": 22}}]}, "simulated_window_up_to_400_°C": {"rev-vdW-DF2": "none", "r²SCAN+rVV10": "none", "optB88-vdW": "none", "RPBE": "none", "agreement": "No functional has one.", "rev-vdW-DF2, if every adsorbate crowds every other": "none", "rev-vdW-DF2, if the steps whose tops weren't found have no barrier": "none", "rev-vdW-DF2, if a metal atom can join or leave the film with one halogen, as at a kink": "none"}}